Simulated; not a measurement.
{"formula": "Y3Tl5", "space_group": "Cmcm", "property": "electric field gradients and quadrupole couplings", "method": {"name": "r²SCAN", "program": "dft", "known_error": "In our tests on 74 crystals, 83 quadrupole couplings of various elements lay typically 10% from the measured ones, and within 25% four times in five, though small ones can be far off."}, "notes": ["The gradients are for atoms at rest. Vzz is the tensor's principal value of largest size. A site's number counts its element's sites in the structure's order.", "Spin–orbit coupling is left out, which can move the gradients at and beside Tl. In our tests it moved some heavy elements' by next to nothing, and Bi's in Bi₂Se₃ by over half.", "We haven't compared a gradient at Tl1, Tl2 and Tl3 with measurement, so the known error doesn't cover it."], "caution": "Some of these results are doubtful; see the notes after them.", "values": {"sites": {"Y1": {"Vzz_1e21_V_per_m2": -0.97, "asymmetry": 0.89}, "Y2": {"Vzz_1e21_V_per_m2": -1.87, "asymmetry": 0.85}, "Tl1": {"Vzz_1e21_V_per_m2": -23.3, "asymmetry": 0.14, "Vzz_axis": "along c"}, "Tl2": {"Vzz_1e21_V_per_m2": 14.9, "asymmetry": 0.04, "Vzz_axis": "at 24° to its shortest bond (to Y)"}, "Tl3": {"Vzz_1e21_V_per_m2": 23.6, "asymmetry": 0.03, "Vzz_axis": "towards a neighbouring Tl"}}}, "structure": {"cell": {"a": 10.023, "b": 8.119, "c": 10.487}, "sites": [["Y", "4c", 0, 0.119, 0.25], ["Y", "8e", 0.2953, 0, 0], ["Tl", "4c", 0, 0.5056, 0.25], ["Tl", "8f", 0, 0.1955, 0.539], ["Tl", "8g", 0.2199, 0.7932, 0.25]], "relaxed_in": "r²SCAN", "starting_structure": "a calculated one from the Materials Project"}, "ground_state": {"method": "r²SCAN", "program": "dft", "energy_above_hull_meV_per_atom": 0, "magnetic_order": "none"}, "notes_on_the_results": {"notes": ["By Löwdin's projections, Tl1's p orbital along the axis of Vzz holds 0.76 electrons, and the two across it 0.61 each on average; Tl2's p orbital along the axis of Vzz holds 0.65 electrons, and the two across it 0.77 each on average; Tl3's p orbital along the axis of Vzz holds 0.60 electrons, and the two across it 0.79 each on average. These counts move charge from anions to cations, so they compare only between sites with like neighbours, and to about 0.03 electron. In our tests an imbalance of under 0.2 electron followed the gradient poorly.", "At Y1 and Y2, a coarser mesh of k-points may change the gradient by up to a quarter, or by 0.04 × 10²¹ V/m² where it is small.", "Where the asymmetry is near 1, Vzz's sign and axis say little."]}, "run_times": {"this_property": ["r²SCAN single point with electric field gradients, 2 runs (16 atoms): 16 s (216 k-points) and 19 s (500 k-points) on 16 vCPUs (AMD EPYC).", "r²SCAN single point (16 atoms, 216 k-points): 19 s on 16 vCPUs (AMD EPYC).", "Together these used 14 vCPU-minutes."]}}